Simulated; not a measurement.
{"subject": "Segregation of Pt to the coincidence interface of Cu(111) with Ta-terminated trigonal Ta2N(0001)", "series": ["Guests at the coincidence interface of Cu(111) with Ta-terminated trigonal Ta2N(0001), in which the guest changes", "Pt at the interfaces of Cu (fcc), in which the other material or the faces that meet changes"], "method": "Plane-wave PAW r²SCAN, at a cutoff of 570 eV, with no spin–orbit coupling, zero-point energy or entropy. The periodic cell has 145 sites and one guest for every 0.72 nm² of the interface, 9.1 Å from its images. Its size is fixed, and its second interface, whose atoms are held, is 14.7 Å away across the Cu. The learned potential PET-MAD proposed forms at the interface from 25 starts. r²SCAN relaxed 7 of those forms, mostly the likeliest to be lowest. The perfect crystal, in a cell of 108 sites, was searched likewise. The starts had the guest both on sites and in holes, and an atom that it replaces goes to the perfect crystal. A guest beside a vacancy wasn't tried, and a large one may lie lower there. Nor was it tried on the sites of the Ta2N or inside that, where it may lie lower. Relaxations ran to 0.015 eV/Å, looser than the program's default, on 6 k-points with a Gaussian smearing of 0.25 eV. Each energy is a single point on 34 k-points, at a smearing of 0.15 eV, with a search for lower electronic states, extrapolated to no smearing. In those the program solves a few k-points and interpolates to the rest, which isn't its default, and the search's trials take a coarser mesh. The other cells' meshes are about as dense. The other methods are such single points on r²SCAN's lowest structures, scaled to their own volume of Cu: PBEsol (480 eV, lengths × 0.9964) and RPBE (480 eV, lengths × 1.0269). Neighbours are an element's atoms up to 1.25 times as far as its nearest. A segregation energy is a form's energy less that of the guest's lowest form in the perfect crystal, so a negative one means that the interface binds it. Whether the guest would dissolve or precipitate isn't tested.", "known_errors": "In our tests on 6 cases at interfaces, twice the area moved the lowest segregation energy by 0.04 eV on average (8% of the mean size, and at most 0.11 eV), and the change in the work of separation by 0.07 eV on average (8% of the mean size, and at most 0.18 eV). Harder searches on other potentials found a form over 0.05 eV lower, in the bulk or at the interface, in none of 20 random cases, and on the faces in 4 of 20. None of those tests had a compound wire or SiO2. ", "lab_check": "Too few measurements could be compared to pass or fail our segregation energies at interfaces. Against the only one, a loosely measured enthalpy at Al's interface with Al₂O₃, r²SCAN bound the guest too weakly, by 57% of the measured size.", "clean_interface": {"method": "r²SCAN", "surface_cells_of_wire_and_partner": [13, 9], "angle_between_their_shortest_lattice_vectors_deg": 13.9, "wire_strain_percent": 0, "partner_principal_strains_percent": [-1.2, -1.2], "wire_thickness_A": 14.7, "partner_thickness_A": 9.8, "wire_atoms_in_a_full_layer": 13, "wire_atoms_added_at_the_interface": 0, "wires_outer_layers": [{"atoms": 13, "spacing_from_the_partners_first_layer_A": 2.23}], "pairs_across_the_interface": {"Cu-N": {"shortest_A": 3.5}, "Cu-Ta": {"shortest_A": 2.48, "within_3.62_A": {"pairs_per_nm2": 51.4, "mean_A": 2.85}}}, "work_of_separation_J_m2": 3.96, "work_of_parting_one_layer_within_the_wire_J_m2": 2.92, "found_by": "learned potentials' searches over translations and the number of the wire's atoms, with the lowest forms relaxed in r²SCAN. The orientation and termination were chosen, and the interface was kept sharp."}, "in_the_perfect_crystal": [{"form": "in place of Cu", "r²SCAN": {"site_without_the_guest": {"neighbours": "12 Cu at a mean 2.53 Å", "Voronoi_volume_A3": 11.4}, "guest_to_neighbours_A": {"Cu": [2.57, 2.57, 2.57, 2.57, 2.57, 2.58, 2.58, 2.58, 2.58, 2.58, 2.58, 2.58]}, "guest_Voronoi_volume_A3": 12.1, "largest_move_of_the_host_A": 0.05, "guest_Bader_charge_e": -0.74}}], "at_the_interface": [{"form": "in place of Cu, 1.0 Å from the plane", "such_places_per_nm2": 4.17, "r²SCAN": {"site_without_the_guest": {"neighbours": "8 Cu at a mean 2.52 Å and 3 Ta at a mean 2.79 Å", "Voronoi_volume_A3": 12.6}, "guest_to_neighbours_A": {"Cu": [2.48, 2.52, 2.6, 2.6, 2.6, 2.62, 2.67, 2.72, 2.9], "Ta": [2.65, 2.71, 2.94]}, "guest_Voronoi_volume_A3": 13.3, "largest_move_of_the_host_A": 0.14, "guest_Bader_charge_e": -1.09, "segregation_energy_eV": -0.33}}, {"form": "in place of Cu, 1.1 Å from the plane", "such_places_per_nm2": 4.17, "r²SCAN": {"site_without_the_guest": {"neighbours": "9 Cu at a mean 2.57 Å and 2 Ta at a mean 2.71 Å", "Voronoi_volume_A3": 12.6}, "guest_to_neighbours_A": {"Cu": [2.52, 2.53, 2.53, 2.54, 2.54, 2.6, 2.74, 2.76, 3.0], "Ta": [2.55, 2.8, 3.17]}, "guest_Voronoi_volume_A3": 13.3, "largest_move_of_the_host_A": 0.1, "guest_Bader_charge_e": -1.05, "segregation_energy_eV": -0.25}}, {"form": "in place of Cu, 1.1 Å from the plane (the roomiest site)", "such_places_per_nm2": 4.17, "r²SCAN": {"site_without_the_guest": {"neighbours": "9 Cu at a mean 2.56 Å and 2 Ta at a mean 2.74 Å", "Voronoi_volume_A3": 12.6}, "guest_to_neighbours_A": {"Cu": [2.49, 2.52, 2.54, 2.55, 2.58, 2.58, 2.63, 2.81, 2.97], "Ta": [2.56, 2.83]}, "guest_Voronoi_volume_A3": 13.4, "largest_move_of_the_host_A": 0.15, "guest_Bader_charge_e": -1.06, "segregation_energy_eV": -0.21}}, {"form": "in place of Cu, 1.1 Å from the plane", "such_places_per_nm2": 4.17, "r²SCAN": {"site_without_the_guest": {"neighbours": "8 Cu at a mean 2.52 Å and 3 Ta at a mean 2.82 Å", "Voronoi_volume_A3": 12.5}, "guest_to_neighbours_A": {"Cu": [2.49, 2.5, 2.59, 2.59, 2.63, 2.64, 2.66, 2.67, 2.86], "Ta": [2.64, 2.73, 3.07]}, "guest_Voronoi_volume_A3": 13.3, "largest_move_of_the_host_A": 0.22, "guest_Bader_charge_e": -1.12, "segregation_energy_eV": -0.17}}, {"form": "in place of Cu, 3.1 Å from the plane", "such_places_per_nm2": 1.39, "r²SCAN": {"site_without_the_guest": {"neighbours": "12 Cu at a mean 2.55 Å", "Voronoi_volume_A3": 11.8}, "guest_to_neighbours_A": {"Cu": [2.57, 2.57, 2.57, 2.59, 2.59, 2.59, 2.59, 2.59, 2.6, 2.61, 2.62, 2.62]}, "guest_Voronoi_volume_A3": 12.3, "largest_move_of_the_host_A": 0.05, "guest_Bader_charge_e": -0.74, "segregation_energy_eV": -0.09}}, {"form": "in place of Cu, 3.1 Å from the plane", "such_places_per_nm2": 4.17, "r²SCAN": {"site_without_the_guest": {"neighbours": "12 Cu at a mean 2.55 Å", "Voronoi_volume_A3": 11.7}, "guest_to_neighbours_A": {"Cu": [2.51, 2.55, 2.57, 2.57, 2.58, 2.6, 2.6, 2.61, 2.62, 2.62, 2.63, 2.71]}, "guest_Voronoi_volume_A3": 12.3, "largest_move_of_the_host_A": 0.11, "guest_Bader_charge_e": -0.74, "segregation_energy_eV": -0.05}}, {"form": "in place of Cu, 1.1 Å from the plane (the tightest site)", "such_places_per_nm2": 1.39, "r²SCAN": {"site_without_the_guest": {"neighbours": "9 Cu at a mean 2.44 Å and 1 Ta at a mean 2.48 Å", "Voronoi_volume_A3": 11.2}, "guest_off_that_site_A": 1.11, "guest_to_neighbours_A": {"Cu": [2.48, 2.49, 2.54, 2.55, 2.58, 2.59, 2.64, 2.91, 2.95], "Ta": [2.52, 2.93]}, "guest_Voronoi_volume_A3": 13.5, "largest_move_of_the_host_A": 1.02, "guest_Bader_charge_e": -1.02, "segregation_energy_eV": 0.18}}], "lowest_form": {"segregation_energy_eV": {"r²SCAN": -0.33, "PBEsol": -0.35, "RPBE": -0.35}, "agreement": "The methods agree on the sign. In r²SCAN, PBEsol and RPBE the interface binds the guest. They span 0.02 eV, or 6% of the largest."}, "cohesion": {"method": "The cell is parted between its two materials by 13 Å of vacuum, with a dipole correction, and relaxed. The change in the work of separation is the guest's energy on the faces less that in its lowest form at the interface (Rice and Wang's measure), so a positive one strengthens it and a negative one embrittles it. This is ideal brittle parting, with no plasticity, and it matters only as far as the guest gathers there. r²SCAN relaxed 3 of the potential's forms on the faces. The two materials stay joined at the cell's second interface.", "lab_check": "This sort missed its lab check, of the sign of a guest's effect on adhesion. With the guest in the lowest form that counted on either face, r²SCAN (in some cases r²SCAN+rVV10) had the right sign in 12 of 13 cases where it lowers a measured adhesion, and in 6 of 11 where it raises one (3 of 11 before we found values on oxides' faces unsound, and stopped counting them). With the guest kept on the wire's face those were 9 of 13 and 9 of 11. Most of the measurements are loose, and a bare face can be far more reactive than a real one.", "doubts": ["Some of these results are doubtful; see the notes after them."], "with_the_guest_on_the_face_of_the_wire": {"form": "in place of Cu, in the outermost plane of the face of Cu", "r²SCAN": {"site_without_the_guest": {"neighbours": "9 Cu at a mean 2.52 Å"}, "guest_to_neighbours_A": {"Cu": [2.56, 2.56, 2.56, 2.56, 2.56, 2.56, 2.58, 2.58, 2.58]}, "largest_move_of_the_host_A": 0.07, "guest_Bader_charge_e": -0.7, "change_in_work_function_eV": 0.06, "segregation_energy_eV": -0.17}, "change_in_work_of_separation_eV_per_guest": {"r²SCAN": 0.16, "PBEsol": 0.22, "RPBE": 0.25}, "at_this_coverage": {"r²SCAN": {"J_m2": 0.04, "percent_of_the_clean_work": 0.9}}, "agreement": "The methods agree on the sign. In r²SCAN, PBEsol and RPBE it raises the work of this parting, which isn't the easiest. They span 0.09 eV, or 36% of the largest."}, "with_the_guest_on_the_face_of_the_other_material": {"form": "added, 1.9 Å beyond the outermost plane of the face of Ta2N", "r²SCAN": {"guest_to_neighbours_A": {"Ta": [2.55, 2.55, 2.55], "N": [3.16]}, "largest_move_of_the_host_A": 0.09, "guest_Bader_charge_e": -1.0, "change_in_work_function_eV": -0.35, "segregation_energy_eV": -0.67}, "change_in_work_of_separation_eV_per_guest": {"r²SCAN": -0.34, "PBEsol": -0.23}, "at_this_coverage": {"r²SCAN": {"J_m2": -0.08, "percent_of_the_clean_work": -1.9}}}, "notes_on_the_results": {"doubts": ["The clean Cu parts more easily within itself, so this isn't where the joint would break, and its own atoms may also gain by staying on the other face."]}}, "structure": {"about": "The lowest form at the interface, relaxed in r²SCAN, in Å, from the guest outwards. The interface is normal to z.", "cell": [[8.849, 2.19, 0.0], [-6.321, 6.569, 0.0], [0.0, 0.0, 24.458]], "atoms": "Pt 0.00 0.00 0.00; Cu -1.42 -2.03 -0.11; Cu -1.45 2.05 -0.15; Cu 1.61 -2.04 -0.13; Cu 0.00 -1.37 -2.21; Cu 2.59 0.25 -0.06; Cu 1.12 2.37 -0.06; Ta 1.26 0.89 2.16; Cu 1.24 0.88 -2.19; Ta -1.70 0.18 2.11; Cu -1.32 0.79 -2.25; Cu -2.90 0.02 -0.17; Ta 0.35 -2.03 2.10; N -0.03 -0.33 3.42; Cu 2.57 -1.29 -2.23; Cu -2.58 -1.35 -2.24; Cu -0.08 3.04 -2.18; Ta -0.85 3.10 2.11; Cu 0.05 -3.93 -0.18; Ta 3.31 -1.28 2.10; Ta -2.56 -2.77 2.14; Cu -1.32 -3.50 -2.24; Cu 1.23 -3.48 -2.36; N 0.81 2.60 3.43; N -2.15 1.87 3.39; Cu 3.77 0.91 -2.19; Cu 1.24 -0.59 -4.28; Cu -3.84 2.30 -0.49; Cu -1.29 -0.60 -4.31; N 2.93 0.40 3.44; Cu 2.43 3.11 -2.24; Cu -0.03 1.60 -4.28; Cu -3.85 0.83 -2.36; Cu -2.53 3.05 -2.35; Cu 4.00 -2.29 -0.16; N -2.97 -1.05 3.41; N 2.07 -2.53 3.39; N -0.87 -3.26 3.40; Ta -0.45 1.38 4.69; Ta -3.83 2.36 2.00; Cu 4.94 0.02 -0.08; Ta 1.66 -0.82 4.69; Ta -1.29 -1.54 4.69; Ta -4.66 -0.60 2.10; Cu -0.05 -2.78 -4.33; Cu 2.50 1.60 -4.28; Cu -2.55 1.59 -4.34; Cu -5.31 0.38 -0.15; Cu 5.05 -1.32 -2.23; Cu 2.50 -2.76 -4.34; Ta 2.51 2.11 4.70; Cu -2.56 -2.78 -4.32; Cu 3.77 -0.58 -4.30; Cu -3.82 -0.61 -4.33; Ta -3.40 0.65 4.68; Cu 1.22 3.78 -4.31; Ta 0.82 -3.73 4.67; N -5.07 1.14 3.39; N 5.01 -1.79 3.41; Cu -0.02 0.15 -6.38; Ta 4.61 -0.08 4.69; Ta 3.76 -3.00 4.67; Cu 6.40 -2.06 -0.08; Cu 1.23 -2.04 -6.38; Cu -1.29 -2.04 -6.38; Cu 2.49 0.14 -6.38; Cu -2.55 0.15 -6.38; Cu -5.10 1.59 -4.35; Cu 1.24 2.32 -6.38; Cu -1.28 2.33 -6.38; Ta 1.24 0.88 7.03; Cu 5.04 -2.77 -4.32; Ta -1.71 0.14 7.04; Ta -6.77 1.58 2.10; Ta 0.40 -2.05 7.04; Cu 3.76 -2.05 -6.37; Ta -0.87 3.07 7.04; Cu -3.82 2.34 -6.37; Ta 3.35 -1.32 7.04; Ta -2.55 -2.77 7.06; Cu 5.02 0.14 -6.38; Cu -5.09 0.14 -6.38; N -0.02 -0.34 8.30; Ta -3.82 2.34 7.03; Ta -4.65 -0.58 7.04; Ta 6.71 -2.27 4.69; Cu -0.01 -1.31 -8.44; Cu -1.29 0.87 -8.46; Cu 1.24 0.88 -8.49; N 0.82 2.59 8.30; N -2.13 1.85 8.30; N 2.93 0.39 8.30; Cu -2.55 -1.30 -8.41; Cu 2.51 -1.31 -8.46; N -2.98 -1.08 8.34; N 2.09 -2.52 8.30; Cu -0.03 3.05 -8.44; N -0.87 -3.24 8.34; Cu 6.30 -2.05 -6.37; Cu -1.28 -3.51 -8.41; Cu 1.26 -3.50 -8.43; Cu 3.75 0.89 -8.44; Cu -6.35 2.33 -6.38; Cu -3.82 0.90 -8.43; Cu -2.56 3.05 -8.43; Cu 2.50 3.07 -8.46; Ta -0.43 1.37 9.60; Ta 1.66 -0.82 9.60; N -5.08 1.13 8.30; Ta -1.28 -1.50 9.65; Cu 5.02 -1.32 -8.41; Ta -6.76 1.61 7.04; N 5.06 -1.80 8.34; Ta 2.50 2.09 9.60; Ta -3.40 0.64 9.60; Ta 0.83 -3.74 9.60; Cu -1.25 -0.63 -10.49; Cu 1.30 -0.59 -10.57; Ta 4.56 -0.12 9.65; Cu -0.06 1.57 -10.57; Ta 3.77 -3.03 9.60; Cu 0.02 -2.82 -10.44; Cu -2.56 1.60 -10.54; Cu 2.49 1.66 -10.57; Cu -2.55 -2.77 -10.37; Cu -3.80 -0.52 -10.44; Cu 3.79 -0.52 -10.49; Cu 2.52 -2.78 -10.53; Cu 1.18 3.79 -10.49; Cu 0.09 -0.02 11.78; Cu -5.08 1.62 -10.54; Cu 4.97 -2.78 -10.45; Ta 6.77 -2.32 9.65; Cu 1.04 2.32 11.78; Cu 2.59 0.33 11.78; Cu 1.21 -2.19 11.82; Cu -2.31 0.14 11.86; Cu -1.40 2.44 11.82; Cu -1.23 -2.28 12.03; Cu 3.66 -1.82 11.86; Cu -3.81 2.34 11.78; Cu -3.64 -1.87 12.03; Cu -4.93 0.20 11.82; Cu 6.07 -1.97 12.03; Cu -6.47 2.13 11.86"}, "run_times": ["relaxations with the learned potential PET-MAD, which propose the guest's sites, 3 runs (108 to 145 atoms): 111 to 383 s each on 16 vCPUs (AMD EPYC).", "r²SCAN relaxation, 4 runs (108 to 109 atoms): 110 to 1,784 s each on 8 vCPUs (AMD EPYC, Intel Xeon).", "r²SCAN single point, with a search for lower electronic states, in the DFT code, 6 runs (108 to 146 atoms): 41 to 104 s each on one H100.", "PBEsol stresses of the perfect crystal, for its lattice, in the DFT code (1 atoms): 4 s on 16 vCPUs (AMD EPYC).", "PBEsol single point, with a search for lower electronic states, in the DFT code, 5 runs (108 to 146 atoms): 21 to 52 s each on one H100.", "RPBE stresses of the perfect crystal, for its lattice, in the DFT code (1 atoms): 5 s on 16 vCPUs (AMD EPYC).", "RPBE single point, with a search for lower electronic states, in the DFT code, 5 runs (108 to 146 atoms): 23 to 53 s each on one H100.", "r²SCAN relaxation, 14 runs (145 to 146 atoms): 325 to 1,715 s each on 16 vCPUs (AMD EPYC, Intel Xeon).", "r²SCAN single point, with a search for lower electronic states, in the DFT code, 8 runs (145 atoms): 1,152 to 2,765 s each on 16 vCPUs (AMD EPYC, Intel Xeon).", "PBEsol single point, with a search for lower electronic states, in the DFT code, 2 runs (145 atoms): 1,040 to 1,076 s each on 16 vCPUs (Intel Xeon 6975P-C).", "RPBE single point, with a search for lower electronic states, in the DFT code, 2 runs (145 atoms): 943 to 1,134 s each on 16 vCPUs (Intel Xeon).", "r²SCAN relaxation (145 atoms): 25 s on one H100."]}